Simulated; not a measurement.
{"formula": "Sr2BiSnO6", "space_group": "P2_1/c", "property": "relaxed structure and formation energy", "method": {"name": "r²SCAN", "program": "dft", "known_error": "On oxides and halides in our tests, it missed measured formation enthalpies by 0.07 eV per atom and volumes by 1% on average. Its competing phases and elements may have used any of our builds. Put on one zero, their energies agreed within 0.13 meV per atom in nine of ten, but about one magnetic run in fifty ended in another state."}, "notes": ["A learned potential took the relaxation's first steps, and DFT finished it. No distortion of lower symmetry was looked for, except any that an order of spins or orbitals brings, so the crystal may be unstable against one.", "The values with spin–orbit coupling rest on a further run, with no atom moved. All the others leave it out. In our tests on four compounds of Pb, formation energies lay 0.12 eV per atom below measured enthalpies on average without the coupling, and 0.03 below with it.", "The hull is built from a list of measured and predicted phases of these elements, in the same method. Most of those were relaxed by a learned potential and then loosely by DFT, which in a few left the potential's cell as it was.", "Without spin–orbit coupling, which lowers free atoms of Tl, Pb, Bi and Po, the cohesive energy is too high.", "The states at the Fermi level are averaged over about 0.1 eV.", "A label such as O1 counts that element's sites, in the structure's order.", "Our list of phases has no other structure of this formula, so none was compared."], "caution": "Some of these results are doubtful; see the notes after them.", "structure": {"cell": {"a": 5.847, "b": 5.944, "c": 10.153, "beta": 125.02}, "sites": [["Sr", "4e", 0.2606, 0.0413, 0.7501], ["Bi", "2a", 0, 0, 0], ["Sn", "2d", 0.5, 0, 0.5], ["O", "4e", 0.1729, 0.0274, 0.259], ["O", "4e", 0.2622, 0.7017, 0.0447], ["O", "4e", 0.3469, 0.2188, 0.0471]], "relaxed_in": "r²SCAN", "before_relaxation": {"source": "a calculated one from the Alexandria database", "space_group": "P2_1/c", "cell": {"a": 5.912, "b": 6.027, "c": 10.272, "beta": 125.01}, "sites": [["Sr", "4e", 0.2613, 0.0438, 0.7499], ["Bi", "2a", 0, 0, 0], ["Sn", "2d", 0.5, 0, 0.5], ["O", "4e", 0.1675, 0.0319, 0.2591], ["O", "4e", 0.263, 0.7003, 0.0473], ["O", "4e", 0.3514, 0.2177, 0.0502]]}}, "values": {"formation_energy_eV_per_atom": -2.196, "energy_above_hull_meV_per_atom": 43, "cohesive_energy_eV_per_atom": 4.81, "band_gap_eV": 0.0, "states_at_fermi_level_per_eV_per_atom": 0.19, "unenhanced_sommerfeld_coefficient_mJ_per_K2_per_mol_of_atoms": 0.45, "density_g_per_cm3": 6.88, "volume_Å3_per_atom": 14.45, "magnetic_order": "none", "formation_energy_with_spin_orbit_eV_per_atom": -2.143, "band_gap_with_spin_orbit_eV": 0.0, "states_at_fermi_level_with_spin_orbit_per_eV_per_atom": 0.19, "dimensions_of_bonding": 3, "is_polar": false, "nearest_neighbours_Å": {"Sn–O": 2.07, "Bi–O": 2.21, "Sr–O": 2.52}, "neighbours": {"Sr": "8 O at 2.52 to 2.95 Å [2 more O at 3.39 to 3.43 Å]", "Bi": "6 O (2 at 2.21 and 4 at 2.22 Å) [BiO₆ octahedron]", "Sn": "6 O (4 at 2.07 and 2 at 2.08 Å) [SnO₆ octahedron]", "O1": "1 Sn at 2.07 Å, 1 Bi at 2.22 Å (Sn–O–Bi 151°) and 2 Sr at 2.52 and 2.63 Å", "O2": "1 Sn at 2.07 Å, 1 Bi at 2.21 Å (Sn–O–Bi 153°) and 3 Sr (1 at 2.54, 1 at 2.79 and 1 at 2.95 Å)", "O3": "1 Sn at 2.08 Å, 1 Bi at 2.22 Å (Sn–O–Bi 152°) and 3 Sr (1 at 2.54, 1 at 2.78 and 1 at 2.95 Å)"}, "shortest_distances_of_other_pairs_Å": {"Sr–Sn": 3.43, "Sr–Bi": 3.43}, "lowest_mixture_of_other_formulas": [{"formula": "SrBiO3", "space_group": "P2_1/c", "share_of_atoms": 0.5, "formation_energy_eV_per_atom": -1.995, "structure_is_from": "the Materials Project"}, {"formula": "SrSnO3", "space_group": "Pnma", "share_of_atoms": 0.5, "formation_energy_eV_per_atom": -2.482, "structure_is_from": "the Materials Project"}], "energy_above_that_mixture_meV_per_atom": 43}, "notes_on_the_results": {"notes": ["Through its 8 O, Sr shares faces with 1 Bi and 1 Sn, edges with 4 Sr, 2 Bi and 2 Sn, and corners with 6 Sr, 1 Bi and 1 Sn. Through its 6 O, Bi shares faces with 2 Sr, edges with 4 Sr, and corners with 2 Sr and 6 Sn. Through its 6 O, Sn shares faces with 2 Sr, edges with 4 Sr, and corners with 2 Sr and 6 Bi.", "The formation energy is relative to fcc Sr (ferromagnetic in r²SCAN, unlike the real metal; the moments lower that metal by about 8 meV per Sr atom), rhombohedral Bi, grey Sn and O₂ molecules.", "No moments survive from a start with parallel spins.", "Its electrons could fill whole bands, but these overlap the next by at least 1.01 eV.", "By the formula's charges, its Bi has a partly filled s shell, so in the real crystal those ions may split into two valences and open a gap. In our tests BaBiO₃, SrBiO₃ and BiO₂ were metals with one Bi site, but had gaps in lower forms with two."]}, "run_times": {"relaxation_and_ground_state": ["The learned potential PET-MAD, first guess at the structure, which DFT may not use (20 atoms): 10 s on 4 vCPUs (AMD EPYC).", "r²SCAN single point, 2 runs (20 atoms): 17 s (72 k-points, light settings) and 30 s (36 k-points, spin-polarised) on 4 vCPUs (AMD EPYC).", "r²SCAN single point, 2 runs (20 atoms): 12 s (72 k-points, spin-polarised, light settings) and 19 s (288 k-points) on 16 vCPUs (AMD EPYC).", "r²SCAN relaxation (20 atoms, 140 k-points, 4 steps): 12 s on 16 vCPUs (AMD EPYC).", "r²SCAN single point with band energies (20 atoms, 150 k-points, bands at 251 k-points): 27 s on 16 vCPUs (AMD EPYC).", "r²SCAN single point with density of states (20 atoms, 64 k-points, 512-point k-mesh for the density of states): 15 s on 16 vCPUs (AMD EPYC).", "r²SCAN+SOC single point with density of states (20 atoms, 64 k-points, 512-point k-mesh for the density of states): 76 s on 16 vCPUs (AMD EPYC).", "Together these used 47 vCPU-minutes."]}}